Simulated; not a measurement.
{"formula": "SrSnV2O8", "space_group": "C2/c", "property": "point defect", "of": {"defect": "Sr vacancy"}, "method": {"name": "HSE06 supercell at one k-point, with the atoms held where r²SCAN left them after a search in PBEsol, and corrected for its size", "program": "VASP 6.6.1, with our DFT code for the band gap and the permittivities, and pydefect 0.10.1 for the correction", "known_error": "This sort of defect wasn't checked systematically, but donors' levels deeper than 0.1 eV were 0.3 eV from measured ones on average, and anion vacancies' 0.5 eV; it binds localised holes less deeply than our study in r²SCAN, by up to 2 eV in the widest gaps."}, "notes": ["Charges from +2 to −2 were calculated, in a supercell of 96 atoms whose images lie 10.3 Å apart. There, at one mean-value k-point, away from Γ, VASP relaxed 43 defect structures with PBEsol, and then, with r²SCAN, the best at each charge that the defect held. A relaxation stops, often at its first step in the second functional, once it is predicted to gain under 4 meV more in the first or 8 meV in the second, and that gain is counted. One that runs out of steps may have up to 50 meV left. The size correction (after Kumagai and Oba) uses a static permittivity of 7.3 to 10.4 by axis.", "The remaining notes are on the crystal's structure and ground state.", "In our tests on thirteen oxides of pentavalent V, the gap in r²SCAN was from 13% narrower than the measured one to 30% wider, and more often wider."], "caution": "Some of these results are doubtful; see the notes after them.", "structure": {"cell": {"a": 16.718, "b": 5.669, "c": 8.583, "beta": 118.91}, "sites": [["Sr", "4e", 0, 0.6724, 0.25], ["Sn", "4c", 0.25, 0.25, 0], ["V", "8f", 0.1404, 0.2327, 0.2611], ["O", "8f", 0.0396, 0.2804, 0.087], ["O", "8f", 0.1375, 0.0408, 0.8557], ["O", "8f", 0.1589, 0.4722, 0.4033], ["O", "8f", 0.2254, 0.2254, 0.2083]], "relaxed_in": "r²SCAN", "starting_structure": "a guess, made by putting other elements into another crystal's structure, and relaxing or resizing it with learned potentials"}, "values": {"stable_charges": null, "transition_levels": null}, "ground_state": {"method": "r²SCAN", "program": "our DFT code", "energy_above_hull_meV_per_atom": 0, "magnetic_order": "none"}, "notes_on_the_results": {"notes": ["VASP then ran HSE06 on five of the defect's structures and on the perfect cell, with the atoms held. Those are the states that were stable in r²SCAN or might become so, and the hybrid hasn't tested any other charge. The valence-band top is the perfect cell's highest level, moved by r²SCAN's step from its k-point to the true top, and the gap of 4.9 eV is HSE06's by our DFT code. These values leave out spin–orbit coupling, which hardly changes the ground state's gap.", "Its levels in HSE06 aren't settled, since not every run finished soundly.", "Counting from the valence-band top, the study from r²SCAN's energies, in the same gap, has (+2/0) unsettled at 0.87 eV; (0/−1) at 1.44 eV; (−1/−2) at 1.63 eV. That study's energy at a charge of −1 isn't plain r²SCAN's, whose self-interaction tends to spread a carrier. The trapped hole's energy is taken from its orbital, as calculated in the same structure without that carrier.", "These further numbers aren't settled. By HSE06's own states, at +2, 0, −1 and −2, (+2/0) lies 0.96 eV above the valence-band top, the metastable (−1/−2) lies 1.25 eV above the valence-band top and (0/−2) lies 1.57 eV above the valence-band top."]}, "run_times": {"this_property": ["Our DFT code, HSE06 single point with band energies (24 atoms, 16 k-points, bands at 2 k-points): 61 s on 16 vCPUs (Intel Xeon).", "Our DFT code, r²SCAN single point with band energies (24 atoms, 60 k-points, bands at 4 k-points): 9 s on 16 vCPUs (Intel Xeon).", "Our DFT code, r²SCAN DFPT Γ-point phonons, permittivity and Born charges with their ground state (24 atoms, 24 k-points, further k-points of its own for the field's response): 54 s on 16 vCPUs (Intel Xeon).", "pydefect, finite-size charge corrections, 44 runs: 2 to 6 s each on 4 vCPUs, summing to 1.9 min.", "Its runs, timed or not, include those on the perfect crystal, and the semilocal search for the defect's structures."]}}